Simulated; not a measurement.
{"formula": "Al4SbAs3", "space_group": "P-43m", "property": "point defect", "of": {"defect": "As on Sb's site"}, "method": {"name": "DD-RSH-CAM supercell at one k-point, with the atoms held where r²SCAN+rVV10 left them after a search in PBEsol, and corrected for its size", "program": "VASP 6.6.1, with our DFT code for the band gap and the permittivities, and pydefect 0.10.1 for the correction", "known_error": "This sort of defect wasn't checked systematically, but donors' levels deeper than 0.1 eV were 0.4 eV from measured ones on average, and anion vacancies' 0.2 eV."}, "notes": ["Charges from +2 to −2 were calculated, in a supercell of 48 atoms whose images lie 10.0 Å apart. There, at one mean-value k-point, away from Γ, VASP relaxed 13 defect structures with PBEsol, and then, with r²SCAN+rVV10, the best at each charge that the defect held. A relaxation stops, often at its first step in the second functional, once it is predicted to gain under 4 meV more in the first or 8 meV in the second, and that gain is counted. One that runs out of steps may have up to 50 meV left. The size correction (after Kumagai and Oba) uses a static permittivity of 10.7.", "An electron that might trap itself beside it wasn't sought. Only the nearest neighbours are listed, so longer bonds may be left out.", "The remaining notes are on the crystal's structure and ground state.", "Without spin–orbit coupling, a narrow gap in r²SCAN+rVV10 of a compound of Sb, Te, Hg or Tl can be too wide as well as too narrow.", "With spin–orbit coupling a gap in r²SCAN+rVV10 is usually too narrow, so it needn't be nearer the real one than the gap without."], "structure": {"cell": {"a": 5.79}, "sites": [["Al", "4e", 0.2591, 0.2591, 0.2591], ["Sb", "1a", 0, 0, 0], ["As", "3c", 0, 0.5, 0.5]], "relaxed_in": "r²SCAN+rVV10", "starting_structure": "an ordered model of a disordered alloy, made by putting other elements into a structure from the Materials Project or the Crystallography Open Database and relaxing it with the learned potential PET-OMat"}, "values": {"host_band_gap_eV": 1.48, "stable_charges": [0], "transition_levels": []}, "ground_state": {"method": "r²SCAN+rVV10", "program": "our DFT code", "energy_above_hull_meV_per_atom": 30, "magnetic_order": "none"}, "repeats": [{"of": "the study of a defect in DD-RSH-CAM", "report": ["Our DFT code repeated one DD-RSH-CAM run for each charge that counts, on the structure that was picked from VASP's runs, with its own PAW files. Counting from the valence-band top, it has no level in the gap. VASP's values are in brackets. The gap, the step from the supercell's k-point to the true valence-band top and the permittivity weren't repeated. Our DFT code's orbitals weren't examined, so VASP's runs decide which states count.", "VASP finds no donor level, and the states that our DFT code repeated give none. VASP finds no acceptor level, and the states that our DFT code repeated give none."], "run_times": {"this_calculation": ["Our DFT code, DD-RSH-CAM single point, 2 runs (48 atoms, 1 k-point): 2.5 to 3.1 min each on 16 vCPUs (AMD EPYC).", "Our DFT code, r²SCAN+rVV10 single point with band energies (8 atoms, 5×5×5 k-mesh, bands at 26 k-points): 10 s on 4 vCPUs (AMD EPYC).", "Together these used 89 vCPU-minutes."]}}], "notes_on_the_results": {"notes": ["VASP then ran DD-RSH-CAM on one of the defect's structures and on the perfect cell, with the atoms held. Those are the states that were stable in r²SCAN or might become so, and the hybrid hasn't tested any other charge. The valence-band top is the perfect cell's highest level, moved by r²SCAN's step from its k-point to the true top, and the gap of 1.5 eV is DD-RSH-CAM's by our DFT code. These values leave out spin–orbit coupling, which narrows the ground state's gap by 0.14 eV. DD-RSH-CAM's share of exact exchange falls from 100% at short range to 11% at long range, which is the inverse of the crystal's electronic permittivity, and is half way between at 0.4 Å.", "The defect is neutral at every Fermi level, with no level found in the gap. No positive state was found to be stable in the gap. No negative state was found to be stable in the gap.", "Counting from the valence-band top, the study from r²SCAN+rVV10's energies, in HSE06's gap of 1.4 eV, has no level in the gap.", "At a charge of 0, it has 4 Al at 2.46 Å, where Sb had 4 Al at 2.60 Å."]}, "run_times": {"this_property": ["Our DFT code, r²SCAN DFPT permittivity and Born charges with their ground state (8 atoms, 108 k-points, 500-point k-mesh for the density and further k-points of its own for the field's response): 38 s on 4 vCPUs (AMD EPYC).", "Our DFT code, RPA@r²SCAN dielectric matrix at one q-point with its ground state (8 atoms, 4 k-points, 810 empty bands, 150 eV screening cutoff): 8 s on 16 vCPUs (AMD EPYC).", "Our DFT code, DD-RSH-CAM single point (8 atoms, 5×5×5 k-mesh): 26 s on 16 vCPUs (AMD EPYC).", "Our DFT code, DD-RSH-CAM's screened stand-in single point with band energies (8 atoms, 5×5×5 k-mesh, bands at 1 k-point): 26 s on 16 vCPUs (AMD EPYC).", "Our DFT code, r²SCAN single point, 2 runs (8 atoms): 7 s (54 k-points) and 8 s (256 k-points) on 4 vCPUs (AMD EPYC).", "Our DFT code, r²SCAN single point with band energies, 3 runs (8 atoms): from 5 s (54 k-points, bands at 2 k-points) to 8 s (54 k-points, bands at 19 k-points) on 4 vCPUs (AMD EPYC), summing to 19 s.", "Our DFT code, HSE06 single point with band energies (8 atoms, 5×5×5 k-mesh, bands at 1 k-point): 29 s on 16 vCPUs (AMD EPYC).", "Our DFT code, r²SCAN DFPT Γ-point phonons, permittivity and Born charges with their ground state (8 atoms, 108 k-points, 500-point k-mesh for the density and further k-points of its own for the field's response): 20 s on 16 vCPUs (AMD EPYC).", "pydefect, finite-size charge corrections, 13 runs: 2 to 3 s each on 4 vCPUs (Intel Xeon), summing to 27 s.", "Its runs, timed or not, include those on the perfect crystal, and the semilocal search for the defect's structures."]}}